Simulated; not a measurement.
{"formula": "Y2Mo3O12", "space_group": "P-42_1m", "property": "point defect", "of": {"defect": "Mg on Y's site"}, "method": {"name": "r²SCAN supercell at one k-point, searched from several starting structures in PBEsol, corrected for its size, and set against HSE06's band edges", "program": "VASP 6.6.1, with our DFT code for the band edges and the permittivity, and pydefect 0.10.1 for the correction", "known_error": "Twenty-four acceptors' levels were 0.26 eV from measured ones on average, and mostly too deep, and localised holes were up to 0.8 eV too deep; formation energies were 0.5 eV off for Schottky and Frenkel pairs, nearly all in halides, and a like calculation of neutral oxygen vacancies was 0.8 eV off."}, "notes": ["Charges from +1 to −1 were calculated, in a supercell of 68 atoms whose images lie 10.4 Å apart. There, at one mean-value k-point, away from Γ, VASP relaxed ten defect structures with PBEsol, and then, with r²SCAN, the best at each charge that the defect held. A relaxation stops, often at its first step in the second functional, once it is predicted to gain under 4 meV more in the first or 8 meV in the second, and that gain is counted. One that runs out of steps may have up to 50 meV left. The size correction (after Kumagai and Oba) uses a static permittivity of 8.0 to 8.3 by axis.", "The remaining notes are on the crystal's structure and ground state.", "A real form can lie above another if it is made at high pressure or temperature. DFT can also misrank two forms, as r²SCAN puts rutile above anatase, and hcp Co above bcc.", "In a wide-gap oxide of Ti, V, Nb, Ta, Mo or W, the gap in r²SCAN is typically 0 to 15% below the measured edge of absorption, by our tests."], "caution": "Some of these results are doubtful; see the notes after them.", "values": {"host_band_gap_eV": 5.02, "stable_charges": [1, 0, -1], "transition_levels": [{"charges": "+1/0", "above_valence_band_eV": null, "below_conduction_band_eV": null}, {"charges": "0/-1", "above_valence_band_eV": 1.39, "below_conduction_band_eV": 3.63, "kind": "hole localised at the defect"}], "formation_energy_with_fermi_level_at_valence_band_top_eV": {"+1": 1.83, "0": 2.65, "-1": 4.04}, "formation_energy_with_fermi_level_in_mid_gap_eV": 1.53, "growth_for_these_energies": {"favours_the_defect": "most", "chemical_potentials_from_elements_at_0_K_eV": {"Mg": -5.38, "Y": -8.77}, "in_equilibrium_with": ["O₂ gas at 1000 K and 1 bar", "solid Y₂Mo₄O₁₅ from the Materials Project", "solid MgMoO₄ from the Materials Project"]}, "unpaired_electrons": {"+1": 0, "0": 1, "-1": 0}, "capture_of_a_carrier": {"charge_before": 0, "captures": "electron", "zero_phonon_line_eV": 3.63, "relaxation_energy_eV": 1.11, "mean_phonon_energy_meV": 82, "huang_rhys_factor": 13.5, "classical_barrier_to_nonradiative_capture_eV": 1.43, "emission_peak_if_radiative_eV": 2.52, "emission_width_at_300_K_eV": 0.74}}, "structure": {"cell": {"a": 7.366, "c": 10.569}, "sites": [["Y", "4e", 0.1865, 0.6865, 0.2615], ["Mo", "2a", 0, 0, 0], ["Mo", "4e", 0.2069, 0.7069, 0.6444], ["O", "4e", 0.1946, 0.6946, 0.4789], ["O", "4e", 0.3734, 0.8734, 0.6904], ["O", "8f", 0.0045, 0.225, 0.704], ["O", "8f", 0.0407, 0.8095, 0.0967]], "relaxed_in": "r²SCAN", "starting_structure": "a calculated one from the Materials Project"}, "ground_state": {"method": "r²SCAN", "program": "our DFT code", "energy_above_hull_meV_per_atom": 8, "magnetic_order": "none"}, "notes_on_the_results": {"notes": ["Aligned by the mean electrostatic potential, HSE06's valence-band top lies 0.70 eV below r²SCAN's, and its conduction-band bottom 0.36 eV above r²SCAN's, whose gap is 3.96 eV with the supercell's settings. Unless it is said below, a deep level stays put while those edges move, so its depth changes by that edge's shift.", "The level (+1/0) isn't settled, since if the localised hole comes out too deep, it comes out too near the valence band. The crossing (+1/−1) doesn't depend on that, and lies 1.10 eV above the valence-band top. At the level (0/−1) the hole is localised on a pair of O that were 2.66 Å apart. Its energy is taken from the orbital that it empties, in the distorted cell with that orbital filled, since r²SCAN would spread it out, and moves with the valence-band top from r²SCAN to HSE06.", "At a charge of −1, it has 5 O at 2.08 to 2.12 Å, where Y had 7 O at 2.24 to 2.40 Å (of which 2 O are now 2.88 Å away), and lies 0.4 Å off the site. At a charge of +1, it has 7 O at 1.96 to 2.33 Å, where Y had 7 O at 2.24 to 2.40 Å, and lies 0.4 Å off the site, and two O have formed a bond of 1.46 Å. At a charge of 0 the defect has the localised hole. It is shared by two O, which close from 2.66 to 2.28 Å and hold 41% and 26% of its orbital.", "At a charge of 0 the defect can capture an electron from the conduction-band bottom, which frees 3.63 eV. The atoms then move, by 2.7 amu^½ Å in mass-weighted distance, and give 1.11 eV to phonons, so the emission peaks at 2.52 eV. Of that relaxation, 0.35 eV is the correction for the cell's size, mostly for the ions' polarisation beyond it. The motion and its forces are only those within the cell. By the forces that set off that motion, the phonons' mean energy is 82 meV, and so the Huang–Rhys factor is 14. That makes the band 0.71 eV wide at half its height in the cold, and 0.74 eV at 300 K. The two states' parabolas cross 1.4 eV up, which is the classical barrier to capture without light. Any error in HSE06's gap passes into these energies. Stiff modes rule the phonons' mean energy, so the Huang–Rhys factor is a lower bound. The electron is taken from its band's edge, though by this method it first traps itself in this crystal, by 0.67 eV, which would lower the zero-phonon line by as much. In our tests in GaN, this method's emission peaks were 0.15 to 0.9 eV too low.", "By this method a hole also traps itself in the perfect crystal, by 0.69 eV, so no more than the rest of its depth binds it to the defect.", "These numbers aren't settled, and are only for information. Counted from the valence-band top, the runs put the level (+1/0) at 0.82 eV.", "O₂ is taken as no richer than at 1000 K and 1 bar, and all else is at 0 K. With the Fermi level less than 0.98 eV below the conduction-band bottom its energy is below zero, so it would form until it had pushed the Fermi level back.", "The charge 0 is stable by only 0.29 eV, which is within this method's error, so it may not be stable at all. This Mg has no valence electron left to give once the defect's charge is −1, so at +1 the further holes are on the host's atoms. Only the nearest neighbours are listed, so longer bonds may be left out. In such a compound of Mo, HSE06's gap may be too wide as well as too narrow, and the levels' depths err with it. The edges' error also passes into the formation energies of charged states, and of those with a shallow or localised carrier.", "The remaining notes are on the crystal's structure and ground state.", "The crystal lies 8 meV per atom above another structure of this formula, one built by analogy with a form of Sm₂Mo₃O₁₂, in space group C2/c."]}, "run_times": {"this_property": ["Our DFT code, r²SCAN single point (34 atoms, 3×3×3 k-mesh): 24 s on 4 vCPUs (Intel Xeon).", "Our DFT code, HSE06 single point with band energies (34 atoms, 8 k-points, bands at 1 k-point): 2.3 min on 16 vCPUs (Intel Xeon).", "Our DFT code, r²SCAN single point with band energies (34 atoms, 32 k-points, bands at 4 k-points): 42 s on 4 vCPUs (Intel Xeon).", "Our DFT code, r²SCAN DFPT Γ-point phonons, permittivity and Born charges with their ground state (34 atoms, 3×3×3 k-mesh, further k-points of its own for the field's response): 1.7 min on 16 vCPUs (AMD EPYC).", "pydefect, finite-size charge corrections, 18 runs: 2 to 3 s each on 4 vCPUs (Intel Xeon), summing to 37 s.", "Its runs, timed or not, include those on the perfect crystal, and any on an element, but not those behind its hull of competing phases."]}}